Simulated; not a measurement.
{"formula": "Y3Rh2Au", "space_group": "P4/mmm", "property": "orbital make-up of the electronic states", "method": {"name": "r²SCAN, with Löwdin's projections of the states", "program": "our DFT code", "known_error": "In our tests on 61 crystals, our DFT code and VASP agreed within 0.05 eV on a centre and 1 point on a share nine times in ten, but another choice of orbitals often changes a share by 10 to 60% of itself, and typically moves a centre by 0.1 eV, or by 0.3 for an early metal's d and 0.7 for a metal's p."}, "notes": ["Our DFT code projects the states on free atoms' orbitals, made orthogonal by Löwdin's method, and our own script averages over energy, so counts and shares are approximate.", "A shell's centre is the mean energy of the middle 80% of its filled states, over all its element's atoms, and its marks are the means around their 10% and 90% points. Its count includes its share of the bonds, so a formally empty shell has one too.", "Energies are from the Fermi level, and states are counted down to −12 eV, or −17 for Y 4d. A shell may have gaps between its marks, so its centre is a mean and needn't be a level. Weight in a distant band can pull a mark far out, and the centre too.", "Densities of states are of both spins, and are converged to about 5%, except beside narrow peaks and in dips. Those at the Fermi level are averaged over about 0.1 eV, so beside a steep edge they take in its tail.", "The rest of the states lies in shells that aren't named, such as most elements' outer s, or in no orbital, as between the atoms. Most metals' empty p shells aren't projected on, so their neighbours' counts and shares take in part of that weight.", "The d shell of Y is wide enough to take in part of the neighbours' states, so its weight in the filled states and at the Fermi level can be too high.", "These states are calculated without spin–orbit coupling, which would split Au 5d."], "structure": {"cell": {"a": 3.441, "c": 10.641}, "sites": [["Y", "1a", 0, 0, 0], ["Y", "2g", 0, 0, 0.3202], ["Rh", "2h", 0.5, 0.5, 0.1623], ["Au", "1d", 0.5, 0.5, 0.5]], "relaxed_in": "r²SCAN", "starting_structure": "a calculated one from the Alexandria database"}, "values": {"filled_shells": {"Y 4d": {"electrons_per_atom": 2.0, "centre_eV": -2.52, "lower_mark_eV": -4.8, "upper_mark_eV": -0.5}, "Rh 4d": {"electrons_per_atom": 8.4, "centre_eV": -2.49, "lower_mark_eV": -3.4, "upper_mark_eV": -1.5}, "Au 5d": {"electrons_per_atom": 9.6, "centre_eV": -5.06, "lower_mark_eV": -5.6, "upper_mark_eV": -4.0}}, "states_at_the_fermi_level_per_eV_per_atom": 0.56, "mean_states_per_eV_per_atom_in_ranges_from_the_fermi_level": {"−1.5 to 0 eV": 0.47, "−0.3 to 0 eV": 0.56, "0 to 0.3 eV": 0.57, "0 to 1.5 eV": 0.73}, "shares_at_the_fermi_level_percent": {"Y 4d": 46, "Rh 4d": 26, "Au 5d": 3, "the rest": 25}, "states_at_the_fermi_level_per_eV_per_atom_of_its_element": {"Y 4d": 0.51, "Rh 4d": 0.44, "Au 5d": 0.1}}, "ground_state": {"method": "r²SCAN", "program": "our DFT code", "energy_above_hull_meV_per_atom": 18, "magnetic_order": "none"}, "notes_on_the_results": {"notes": ["Within 1.5 eV of the Fermi level the density of states, per eV and atom and averaged over about 0.1 eV, is highest (0.97) at +1.25 eV. Within 1.5 eV of the Fermi level it is lowest (0.32) at −0.75 eV."]}, "run_times": {"this_property": ["Our DFT code, r²SCAN single point with density of states (6 atoms, 400 k-points, 2,527-point k-mesh for the density of states): 27 s on 4 vCPUs (AMD EPYC)."]}}